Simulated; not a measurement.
{"material": "amorphous SiO₂/largely crystalline HfO₂ with an oxide layer of Tm, at 3.6×10¹⁴ cations/cm²", "family": "thinner and thicker dipole layers between amorphous silica and largely crystalline hafnia", "design": {"dopant": "Tm", "codopant": null, "share": 50, "cations": 4}, "added_cations_1e14_per_cm2": {"Tm": 3.63}, "method": "Learned potentials made this structure. NEP89 quenched the two films, and PET-MAD relaxed them, and then, with every mass set to 25 u, melted the middle of the stack at 5000 K, held it at 3200 K for 4.5 ps, cooled it to 1400 K in 9 ps and then to 100 K, and relaxed it. r²SCAN in our DFT code at 500 eV (PAW, Γ point, dipole correction) then relaxed it for up to 12 steps, towards 0.12 eV/Å. Atoms tagged 0 stayed where the potentials put them, and those tagged 2 moved as one body. The undoped stacks' and crystalline oxides' values were calculated beforehand in our DFT code, with the same PAW files. A threshold shift is the vacuum step of a blank, which is the same stack with a layer of HfO₂, less this stack's. The learned potential is poor for open 4f shells, so it melted Lu in place of Tm, and only the DFT relaxation tells the two apart. There Tm is trivalent, with its 4f electrons held in the core, so their levels are left out of the gap. The blank's layer has as many cations as this one. What HSE06 adds to the blank is taken from a blank with eight. No cell was tested for whether bonds still join the silica to the hafnia.", "check_against_measurements": "At this dose the method failed its check. With La, Al and Y, mean shifts from the blank were 0.165 V off, where predicting no shift gives 0.166, though the three came out in the measured order. From the stack with no layer, which wasn't the check's zero, they were 0.05 V off. The measured values were interpolated or scaled from other doses, and the other elements and quantities are unchecked at this one. No measured shift was compared for Tm.", "limits": "There is no silicon channel, gate metal or fixed charge, and the layer was put at the interface by hand. The potentials have no explicit long-range electrostatics. PET-MAD's energies favour large dipoles more than r²SCAN's do, so it probably exaggerates differences between layers. The slab's free faces can set its gap. The melt's height is fixed by an assumed volume for each oxide, which the added thickness mostly repeats.", "note": "This is one small glass. Its step scatters from glass to glass by 0.6 to 1.2 V, depending on the layer, so only the mean of many is a prediction. A state's shares are as our DFT code divides it among the atoms, and another division would give other shares.", "caution": "Some of these results are doubtful; see the notes after them.", "zero_of_the_shifts": "The blank only adds HfO₂ to HfO₂, which should shift nothing, yet its vacuum step lies 0.21 ± 0.05 V from that of the stack with no layer, for an unknown cause. So the zero of these shifts is unsure by about that much, and those from the blank were mostly more negative than the measured ones. This layer's mean shift is negative from the blank and positive from the stack with no layer, so the calculation doesn't show which way it moves a threshold.", "threshold_shift_of_all_cells_V": {"mean": -0.012, "standard_error": 0.068, "cells": 128, "mean_from_the_stack_with_no_layer": 0.201}, "r2SCAN": {"vacuum_step_hafnia_less_silica_eV": -1.354, "slab_gap_eV": 3.888, "highest_filled_state_shares": {"O": 0.95, "Si": 0.03, "Hf": 0.0, "Tm": 0.01}, "lowest_empty_state_shares": {"O": 0.53, "Si": 0.03, "Hf": 0.17, "Tm": 0.27}, "threshold_shift_V": -0.241, "largest_force_left_eV_per_angstrom": 0.1, "dopants": {"Tm": {"effective_coordination_number": 4.36, "oxygen_bond_angstrom": 2.163, "share_of_its_oxygens_on_Si": 0.69, "share_of_its_oxygens_on_Hf": 0.31}}, "Si_O_Si_bridges": 42, "oxygens_on_one_Si": 12, "O_O_bonds": 0}, "structure_from_the_learned_potentials": {"cell_angstrom": [10.5, 10.5, 28.0], "elements": "O O Si O O O O O O Si Si O Si Si Si O O O Si O O O Si O O O Si Si O O Si O O O Si O Si O O Si O O O O O Si O Si O Si Si O O Si Si Si O O O O O Si O O O O Si Si O O O O Hf O O Hf Hf O O Hf O O O Hf O O O O O O O O O Hf O O O Hf Hf O O Hf O Hf O O Hf O Hf O Hf O O O Hf O Hf Hf O O O O O Hf Hf O Hf Hf Hf Hf O O O O O O Hf O O O O Hf O O O Tm O O O O Tm Tm O Tm", "tags": "0111101110000010111110111110000101101110001000100110001101101110110101012112212111112221121122221122211112222121211112222211211211111122112222221111111111", "positions_angstrom": [[4.499, 5.243, 8.15], [1.992, 2.706, 9.916], [6.372, 3.013, 13.747], [9.414, 4.489, 12.617], [5.472, 9.872, 11.556], [5.368, 9.921, 7.98], [5.714, 2.292, 12.361], [10.424, 10.411, 10.016], [10.497, 5.806, 10.112], [0.792, 3.009, 8.8], [7.914, 2.068, 6.526], [8.447, 5.785, 8.659], [2.76, 0.124, 5.786], [0.438, 2.083, 6.015], [9.02, 6.446, 9.975], [2.792, 8.955, 5.372], [2.717, 5.767, 10.01], [9.074, 8.065, 9.901], [9.861, 5.273, 14.011], [8.001, 6.081, 11.217], [1.178, 8.106, 10.072], [0.823, 3.657, 5.631], [3.833, 9.959, 11.325], [5.99, 1.457, 9.923], [10.048, 8.833, 12.178], [7.384, 3.577, 10.807], [2.07, 2.177, 11.486], [3.788, 9.513, 8.173], [1.086, 4.467, 8.081], [6.609, 2.054, 5.521], [2.963, 7.455, 6.203], [3.548, 8.628, 12.284], [4.731, 3.863, 5.896], [5.508, 3.278, 15.055], [4.284, 5.366, 9.75], [4.02, 1.155, 5.367], [2.414, 4.346, 13.854], [9.4, 6.898, 13.952], [8.516, 1.021, 11.35], [8.201, 5.135, 7.202], [9.337, 1.757, 5.773], [6.716, 5.608, 6.633], [0.576, 1.639, 11.857], [8.079, 3.522, 7.23], [2.84, 0.066, 7.405], [6.01, 0.874, 8.395], [4.754, 3.884, 10.368], [5.057, 2.26, 6.053], [9.622, 5.495, 6.432], [9.939, 1.32, 10.718], [5.916, 2.845, 10.796], [3.342, 8.028, 7.68], [1.396, 0.926, 5.325], [5.08, 5.308, 6.62], [1.398, 6.536, 10.568], [7.955, 4.612, 11.931], [7.493, 1.018, 7.716], [2.432, 3.373, 12.52], [1.317, 6.615, 12.125], [1.676, 6.366, 6.22], [5.203, 6.494, 10.42], [8.99, 8.38, 13.361], [9.96, 2.6, 9.679], [4.261, 6.503, 5.822], [3.543, 9.627, 9.769], [9.167, 4.451, 15.199], [0.707, 5.04, 6.569], [10.335, 8.894, 10.555], [0.707, 1.94, 7.597], [0.983, 5.19, 14.146], [5.08, 1.998, 7.666], [6.88, 4.471, 13.158], [9.106, 4.653, 21.136], [5.67, 10.193, 19.01], [7.47, 10.383, 16.931], [3.855, 2.066, 22.241], [7.355, 2.067, 22.243], [7.464, 1.811, 14.044], [5.604, 6.015, 22.616], [2.296, 8.768, 17.084], [0.15, 2.559, 16.815], [5.6, 7.456, 18.91], [0.321, 7.964, 17.196], [9.07, 8.901, 17.47], [0.351, 8.789, 20.86], [9.107, 3.21, 22.665], [3.854, 8.788, 20.857], [2.124, 4.898, 18.99], [9.067, 7.466, 18.909], [3.859, 6.067, 20.657], [4.065, 7.598, 16.942], [7.453, 8.43, 12.746], [7.349, 8.787, 20.858], [9.099, 9.901, 21.143], [7.353, 6.068, 20.657], [9.1, 0.767, 22.615], [0.42, 5.138, 17.079], [0.415, 6.443, 18.599], [5.602, 9.905, 21.146], [7.359, 3.538, 20.849], [2.104, 3.208, 22.659], [0.301, 1.147, 18.427], [2.264, 2.166, 18.214], [5.752, 3.763, 16.99], [9.08, 4.971, 18.961], [0.355, 6.069, 20.656], [5.607, 4.655, 21.134], [5.603, 0.77, 22.622], [0.351, 7.312, 22.246], [9.048, 10.191, 19.039], [3.853, 7.313, 22.246], [3.968, 10.16, 17.03], [9.099, 8.456, 22.67], [5.652, 4.898, 18.986], [9.132, 3.927, 17.177], [2.241, 7.391, 18.67], [7.342, 6.334, 18.589], [0.353, 2.065, 22.24], [2.102, 6.013, 22.612], [3.857, 3.537, 20.847], [2.103, 0.766, 22.613], [0.351, 0.818, 20.656], [8.857, 9.692, 14.356], [7.385, 1.18, 18.517], [7.349, 7.312, 22.247], [3.897, 4.664, 17.09], [1.944, 3.798, 17.038], [2.102, 9.9, 21.141], [5.616, 8.832, 17.466], [3.896, 6.154, 18.531], [2.006, 8.614, 15.216], [5.447, 2.147, 18.21], [10.299, 0.017, 16.846], [7.336, 7.823, 17.034], [3.86, 0.818, 20.658], [2.102, 8.456, 22.668], [3.808, 0.91, 18.566], [2.475, 3.414, 15.177], [7.35, 0.818, 20.659], [0.355, 3.538, 20.845], [5.6, 8.459, 22.675], [2.106, 4.652, 21.134], [9.103, 6.015, 22.614], [5.605, 3.212, 22.66], [7.625, 2.49, 16.822], [5.601, 7.72, 11.961], [3.49, 5.552, 13.758], [3.12, 0.895, 11.649], [9.112, 2.242, 18.801], [2.02, 10.206, 18.873], [8.821, 1.017, 15.54], [7.186, 0.205, 12.579], [7.286, 5.055, 17.019], [2.398, 7.357, 13.641]]}, "structure_after_r2SCAN": {"cell_angstrom": [10.5, 10.5, 28.0], "elements": "O O Si O O O O O O Si Si O Si Si Si O O O Si O O O Si O O O Si Si O O Si O O O Si O Si O O Si O O O O O Si O Si O Si Si O O Si Si Si O O O O O Si O O O O Si Si O O O O Hf O O Hf Hf O O Hf O O O Hf O O O O O O O O O Hf O O O Hf Hf O O Hf O Hf O O Hf O Hf O Hf O O O Hf O Hf Hf O O O O O Hf Hf O Hf Hf Hf Hf O O O O O O Hf O O O O Hf O O O Tm O O O O Tm Tm O Tm", "tags": "0111101110000010111110111110000101101110001000100110001101101110110101012112212111112221121122221122211112222121211112222211211211111122112222221111111111", "positions_angstrom": [[4.499, 5.243, 8.15], [2.022, 2.67, 9.864], [6.47, 3.079, 13.701], [9.49, 4.586, 12.502], [5.53, 9.872, 11.524], [5.368, 9.921, 7.98], [5.778, 2.351, 12.344], [10.415, 10.476, 9.904], [10.497, 5.881, 10.082], [0.792, 3.009, 8.8], [7.914, 2.068, 6.526], [8.447, 5.785, 8.659], [2.76, 0.124, 5.786], [0.438, 2.083, 6.015], [9.024, 6.515, 9.928], [2.792, 8.955, 5.372], [2.708, 5.784, 9.979], [9.063, 8.129, 9.787], [9.984, 5.36, 13.882], [7.997, 6.179, 11.186], [1.173, 8.162, 9.913], [0.823, 3.657, 5.631], [3.891, 9.956, 11.315], [6.016, 1.488, 9.917], [10.064, 8.91, 12.042], [7.403, 3.653, 10.764], [2.124, 2.16, 11.431], [3.788, 9.513, 8.173], [1.086, 4.467, 8.081], [6.609, 2.054, 5.521], [2.963, 7.455, 6.203], [3.621, 8.633, 12.274], [4.731, 3.863, 5.896], [5.601, 3.332, 15.005], [4.275, 5.374, 9.741], [4.02, 1.155, 5.367], [2.538, 4.391, 13.717], [9.547, 6.992, 13.869], [8.56, 1.074, 11.345], [8.201, 5.135, 7.202], [9.337, 1.757, 5.773], [6.716, 5.608, 6.633], [0.633, 1.62, 11.814], [8.079, 3.522, 7.23], [2.84, 0.066, 7.405], [6.01, 0.874, 8.395], [4.755, 3.9, 10.364], [5.057, 2.26, 6.053], [9.622, 5.495, 6.432], [9.97, 1.352, 10.686], [5.948, 2.889, 10.769], [3.342, 8.028, 7.68], [1.396, 0.926, 5.325], [5.08, 5.308, 6.62], [1.408, 6.618, 10.485], [8.003, 4.69, 11.869], [7.493, 1.018, 7.716], [2.488, 3.389, 12.422], [1.334, 6.789, 12.036], [1.676, 6.366, 6.22], [5.198, 6.504, 10.401], [9.083, 8.47, 13.286], [9.967, 2.661, 9.69], [4.261, 6.503, 5.822], [3.559, 9.624, 9.769], [9.319, 4.524, 15.077], [0.707, 5.04, 6.569], [10.34, 8.952, 10.42], [0.707, 1.94, 7.597], [1.113, 5.264, 14.006], [5.08, 1.998, 7.666], [6.968, 4.543, 13.128], [9.283, 4.773, 21.003], [5.851, 10.305, 18.878], [7.685, 10.518, 16.798], [4.032, 2.186, 22.109], [7.532, 2.187, 22.111], [7.582, 1.902, 13.984], [5.781, 6.136, 22.484], [2.471, 8.905, 16.97], [0.312, 2.665, 16.685], [5.765, 7.575, 18.784], [0.502, 8.071, 17.063], [9.251, 9.017, 17.327], [0.528, 8.91, 20.727], [9.284, 3.331, 22.533], [4.031, 8.909, 20.724], [2.291, 5.011, 18.859], [9.239, 7.588, 18.764], [4.035, 6.187, 20.525], [4.233, 7.709, 16.804], [7.513, 8.499, 12.763], [7.526, 8.908, 20.726], [9.276, 10.022, 21.01], [7.529, 6.189, 20.525], [9.277, 0.887, 22.483], [0.596, 5.252, 16.941], [0.587, 6.557, 18.465], [5.779, 10.025, 21.013], [7.536, 3.659, 20.717], [2.28, 3.328, 22.526], [0.487, 1.256, 18.308], [2.446, 2.271, 18.078], [5.928, 3.881, 16.91], [9.26, 5.095, 18.834], [0.532, 6.19, 20.524], [5.784, 4.775, 21.002], [5.78, 0.89, 22.49], [0.528, 7.432, 22.113], [9.233, 10.302, 18.906], [4.03, 7.433, 22.113], [4.153, 10.283, 16.904], [9.276, 8.577, 22.538], [5.826, 5.016, 18.854], [9.302, 4.049, 17.062], [2.413, 7.507, 18.548], [7.516, 6.464, 18.459], [0.53, 2.186, 22.107], [2.279, 6.133, 22.48], [4.034, 3.657, 20.715], [2.28, 0.887, 22.48], [0.528, 0.938, 20.524], [9.013, 9.779, 14.287], [7.569, 1.292, 18.391], [7.526, 7.433, 22.114], [4.061, 4.777, 16.969], [2.114, 3.904, 16.92], [2.279, 10.02, 21.008], [5.782, 8.941, 17.343], [4.059, 6.274, 18.397], [2.185, 8.81, 15.106], [5.622, 2.263, 18.114], [10.503, 0.123, 16.733], [7.501, 7.949, 16.905], [4.037, 0.938, 20.526], [2.279, 8.576, 22.536], [3.996, 1.026, 18.441], [2.617, 3.499, 15.059], [7.527, 0.939, 20.527], [0.532, 3.658, 20.713], [5.777, 8.58, 22.542], [2.283, 4.772, 21.002], [9.28, 6.135, 22.482], [5.782, 3.333, 22.528], [7.791, 2.618, 16.718], [5.675, 7.692, 11.946], [3.609, 5.596, 13.566], [3.182, 0.897, 11.635], [9.294, 2.35, 18.675], [2.201, 10.32, 18.75], [9.06, 1.176, 15.426], [7.209, 0.27, 12.559], [7.46, 5.181, 16.896], [2.427, 7.381, 13.616]]}, "notes_on_the_results": {"known_limit": "Where our DFT code holds a lanthanide's 4f shell in the core, it uses pslibrary's PAW files with an added f projector. That projector was set by agreement with VASP, so a repeat in VASP isn't wholly independent. "}, "run_times": ["melt and quench of 2 cells with the learned potential PET-MAD, 64 runs (154 atoms): 1,906 to 5,126 s each on 4 vCPUs (AMD EPYC, Intel Xeon).", "r²SCAN relaxation in our DFT code, 128 runs (154 atoms): 114 to 823 s each on 16 vCPUs (AMD EPYC, Intel Xeon).", "HSE06 single point in our DFT code, 4 runs (154 atoms): 477 to 564 s each on 16 vCPUs (AMD EPYC)."]}